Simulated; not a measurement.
{"formula": "Ag2SnGeTe4", "space_group": "Fmm2", "property": "relaxed structure and formation energy", "method": {"name": "r²SCAN+rVV10", "program": "dft"}, "notes": ["A learned potential took the relaxation's first steps, and DFT finished it. No distortion of lower symmetry was looked for, except any that an order of spins or orbitals brings, so the crystal may be unstable against one.", "The values with spin–orbit coupling rest on a further run, with no atom moved. All the others leave it out.", "The hull is built from a list of measured and predicted phases of these elements, in the same method. Most of those were relaxed by a learned potential and then loosely by DFT, which in a few left the potential's cell as it was.", "In our tests the cohesive energies of 22 transition metals missed by 0.4 eV per atom on average, and a compound carries its elements' errors in proportion.", "A label such as Te1 counts that element's sites, in the structure's order.", "The formation energy is relative to fcc Ag, grey Sn, diamond Ge and trigonal Te.", "Our list of phases has no other structure of this formula, so none was compared.", "r²SCAN+rVV10 puts Cu's and Ag's filled d levels too high, so such a compound's gap is typically 0.6 to 1.1 eV too narrow, and can close."], "caution": "Some of these results are doubtful; see the notes after them.", "structure": {"cell": {"a": 8.525, "b": 10.259, "c": 11.588}, "sites": [["Ag", "8b", 0.25, 0.25, 0], ["Sn", "4a", 0, 0, 0.2252], ["Ge", "4a", 0, 0, 0.7616], ["Te", "8c", 0, 0.2209, 0.654], ["Te", "8d", 0.2458, 0, 0.9007]], "relaxed_in": "r²SCAN+rVV10", "before_relaxation": {"source": "a calculated one from the Alexandria database", "space_group": "Fmm2", "cell": {"a": 8.772, "b": 10.28, "c": 11.912}, "sites": [["Ag", "8b", 0.25, 0.25, 0], ["Sn", "4a", 0, 0, 0.2287], ["Ge", "4a", 0, 0, 0.7551], ["Te", "8c", 0, 0.2235, 0.6465], ["Te", "8d", 0.2413, 0, 0.8952]]}}, "values": {"formation_energy_eV_per_atom": -0.064, "energy_above_hull_meV_per_atom": 73, "cohesive_energy_eV_per_atom": 3.05, "band_gap_eV": 0.0, "states_at_fermi_level_per_eV_per_atom": 0.01, "unenhanced_sommerfeld_coefficient_mJ_per_K2_per_mol_of_atoms": 0.02, "density_g_per_cm3": 6.01, "volume_Å3_per_atom": 31.67, "magnetic_order": "none", "formation_energy_with_spin_orbit_eV_per_atom": -0.057, "band_gap_with_spin_orbit_eV": 0.0, "states_at_fermi_level_with_spin_orbit_per_eV_per_atom": 0.014, "dimensions_of_bonding": 3, "is_polar": true, "nearest_neighbours_Å": {"Ge–Te": 2.59, "Ag–Te": 2.8, "Sn–Te": 2.97}, "neighbours": {"Ag": "4 Te (2 at 2.80 and 2 at 2.81 Å) [AgTe₄, with angles of 100, 101, 110 and 132°]", "Sn": "4 Te (2 at 2.97 and 2 at 2.98 Å) [SnTe₄, with angles of 94, 101 and 148°]", "Ge": "4 Te (2 at 2.59 and 2 at 2.64 Å) [GeTe₄ tetrahedron, angles 105 to 122°]", "Te1": "1 Ge at 2.59 Å, 2 Ag at 2.80 Å and 1 Sn at 2.98 Å", "Te2": "1 Ge at 2.64 Å, 2 Ag at 2.81 Å and 1 Sn at 2.97 Å"}, "lowest_mixture_of_other_formulas": [{"formula": "AgSnTe2", "space_group": "R-3m", "share_of_atoms": 0.5, "formation_energy_eV_per_atom": -0.208, "structure_is_by_analogy": true}, {"formula": "Ag8GeTe6", "space_group": "Pna2_1", "share_of_atoms": 0.234, "formation_energy_eV_per_atom": -0.076, "structure_is_by_analogy": true}, {"formula": "GeTe", "space_group": "R-3m", "share_of_atoms": 0.219, "formation_energy_eV_per_atom": -0.069, "structure_is_from": "Alexandria"}, {"formula": "Te", "share_of_atoms": 0.047}], "energy_above_that_mixture_meV_per_atom": 73}, "notes_on_the_results": {"notes": ["The states at the Fermi level are averaged over about 0.1 eV. The mesh of k-points doesn't resolve so few, so they and the Sommerfeld coefficient are only rough.", "Through its 4 Te, Ag shares corners with 4 Ag (Ag–Te–Ag 99 to 132°), 4 Sn and 4 Ge. Through its 4 Te, Sn shares corners with 8 Ag and 4 Ge. Through its 4 Te, Ge shares corners with 8 Ag and 4 Sn.", "No lower state came from starting with parallel spins.", "Any gap is under 0.05 eV, as the valence and conduction bands touch or nearly do. They are at most 0.02 eV apart.", "With spin–orbit coupling it has no gap, as the valence and conduction bands touch."], "on_the_method": {"known_error": "On compounds with a large volume per atom in our tests, it missed measured formation enthalpies by 0.06 eV per atom and volumes by 1.7% on average. Its competing phases and elements may have used any of our builds. Put on one zero, their energies agreed within 0.13 meV per atom in nine of ten, but about one magnetic run in fifty ended in another state."}}, "run_times": {"relaxation_and_ground_state": ["The learned potential PET-MAD, first guess at the structure, which DFT may not use (8 atoms): 12 s on 4 vCPUs (Intel Xeon).", "r²SCAN+rVV10 single point, 4 runs (8 atoms): from 14 s to 44 s (both of those: 128 k-points, spin-polarised, light settings) on 4 vCPUs, summing to 1.7 min.", "r²SCAN+rVV10 single point (8 atoms, 384 k-points): 11 s on 16 vCPUs (Intel Xeon).", "r²SCAN+rVV10 relaxation, 2 runs (8 atoms, 7 steps): 9 s (72 k-points) and 29 s (192 k-points) on 16 vCPUs.", "r²SCAN+rVV10 single point with band energies, 2 runs (8 atoms, 192 k-points): 41 s (bands at 172 k-points) and 69 s (bands at 536 k-points) on 16 vCPUs (Intel Xeon).", "r²SCAN+rVV10 single point with band energies (8 atoms, 192 k-points, bands at 24 k-points): 43 s on 4 vCPUs (Intel Xeon).", "r²SCAN+rVV10 single point with density of states (8 atoms, 105 k-points, 840-point k-mesh for the density of states): 17 s on 16 vCPUs (Intel Xeon).", "r²SCAN+rVV10+SOC single point with density of states (8 atoms, 105 k-points, 840-point k-mesh for the density of states): 2.9 min on 16 vCPUs (Intel Xeon).", "r²SCAN+rVV10+SOC single point with band energies (8 atoms, 105 k-points, bands at 11 k-points): 11 s on 16 vCPUs (AMD EPYC).", "Together these used 1.8 vCPU-hours."]}}